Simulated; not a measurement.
{"formula": "Cr2XeF10", "space_group": "P-1", "property": "electric field gradients and quadrupole couplings", "method": {"name": "r²SCAN+U+rVV10 (U = 1 eV on Cr)", "program": "dft", "known_error": "In our tests on 74 crystals, none a known magnet or with a U, 83 quadrupole couplings lay typically 10% from the measured ones, but small ones can be far off, and in four salts with nearly degenerate d orbitals Fe's Mössbauer splittings were mostly 1.6 to 3 times too large."}, "notes": ["The gradients are for atoms at rest. Vzz is the tensor's principal value of largest size. A coupling is the size of eQVzz/h, for the isotope's tabulated quadrupole moment Q (Stone, IAEA, INDC(NDS)-0833, 2021). A site's number counts its element's sites in the structure's order.", "Spin–orbit coupling is left out, which can move the gradients at and beside Xe. In our tests it moved some heavy elements' by next to nothing, and Bi's in Bi₂Se₃ by over half.", "The gradients are those of the magnetic state, whose order, uneven filling of the orbitals or slight distortion can give a site a gradient or an asymmetry that the structure's symmetry forbids. Where it makes a site's atoms differ, the largest is given. An NQR line leaves out the hyperfine field of that order, which would split it.", "The remaining notes are on the crystal's structure and ground state.", "In our tests on five chlorides and bromides, the gap in r²SCAN with a U was up to 1.5 eV too narrow. We have tested no fluoride, whose gap may be several eV too narrow.", "r²SCAN+U+rVV10 can choose the wrong magnetic order, or give one to a crystal that really has none."], "caution": "Some of these results are doubtful; see the notes after them.", "values": {"sites": {"Cr1": {"Vzz_1e21_V_per_m2": 7.55, "asymmetry": 0.09, "Vzz_axis": "towards a neighbouring F", "isotope": "53Cr", "quadrupole_coupling_size_MHz": 27.4, "highest_NQR_line_MHz": 13.7}, "Cr2": {"Vzz_1e21_V_per_m2": -8.76, "asymmetry": 0.43, "Vzz_axis": "towards a neighbouring F", "isotope": "53Cr", "quadrupole_coupling_size_MHz": 31.8, "highest_NQR_line_MHz": 16.4}, "Cr3": {"Vzz_1e21_V_per_m2": 7.25, "asymmetry": 0.24, "Vzz_axis": "towards a neighbouring F", "isotope": "53Cr", "quadrupole_coupling_size_MHz": 26.3, "highest_NQR_line_MHz": 13.3}, "Cr4": {"Vzz_1e21_V_per_m2": -6.55, "asymmetry": 0.45, "Vzz_axis": "towards a neighbouring F", "isotope": "53Cr", "quadrupole_coupling_size_MHz": 23.8, "highest_NQR_line_MHz": 12.3}, "Xe1": {"Vzz_1e21_V_per_m2": 255, "asymmetry": 0.03, "isotope": "131Xe", "quadrupole_coupling_size_MHz": 702, "highest_NQR_line_MHz": 351}, "Xe2": {"Vzz_1e21_V_per_m2": 254, "asymmetry": 0.02, "isotope": "131Xe", "quadrupole_coupling_size_MHz": 700, "highest_NQR_line_MHz": 350}, "F1": {"Vzz_1e21_V_per_m2": 12.9, "asymmetry": 0.44}, "F2": {"Vzz_1e21_V_per_m2": 14.5, "asymmetry": 0.12}, "F3": {"Vzz_1e21_V_per_m2": 10.2, "asymmetry": 0.75}, "F4": {"Vzz_1e21_V_per_m2": 10.2, "asymmetry": 0.69}, "F5": {"Vzz_1e21_V_per_m2": 10.4, "asymmetry": 0.99}, "F6": {"Vzz_1e21_V_per_m2": 10.6, "asymmetry": 0.79}, "F7": {"Vzz_1e21_V_per_m2": -11.1, "asymmetry": 0.96}, "F8": {"Vzz_1e21_V_per_m2": 12.5, "asymmetry": 0.25}, "F9": {"Vzz_1e21_V_per_m2": 13.4, "asymmetry": 0.46}, "F10": {"Vzz_1e21_V_per_m2": 13.1, "asymmetry": 0.47}, "F11": {"Vzz_1e21_V_per_m2": 14.4, "asymmetry": 0.06}, "F12": {"Vzz_1e21_V_per_m2": 10.2, "asymmetry": 0.59}, "F13": {"Vzz_1e21_V_per_m2": 29.9, "asymmetry": 0.01}, "F14": {"Vzz_1e21_V_per_m2": -10.7, "asymmetry": 0.92}, "F15": {"Vzz_1e21_V_per_m2": -10.5, "asymmetry": 0.91}, "F16": {"Vzz_1e21_V_per_m2": 16.8, "asymmetry": 0.35}, "F17": {"Vzz_1e21_V_per_m2": 9.81, "asymmetry": 0.55}, "F18": {"Vzz_1e21_V_per_m2": 10.5, "asymmetry": 0.92}, "F19": {"Vzz_1e21_V_per_m2": 32.3, "asymmetry": 0.0}, "F20": {"Vzz_1e21_V_per_m2": 16.1, "asymmetry": 0.49}}}, "structure": {"cell": {"a": 8.356, "b": 9.118, "c": 10.274, "alpha": 77.2, "beta": 81.11, "gamma": 87.84}, "sites": [["Cr", "2i", 0.0856, 0.3406, 0.2085], ["Cr", "2i", 0.1039, 0.7443, 0.0608], ["Cr", "2i", 0.2143, 0.2522, 0.5241], ["Cr", "2i", 0.2899, 0.0802, 0.8749], ["Xe", "2i", 0.2999, 0.8784, 0.4301], ["Xe", "2i", 0.4223, 0.4843, 0.7745], ["F", "2i", 0.0554, 0.6496, 0.926], ["F", "2i", 0.0611, 0.5635, 0.1845], ["F", "2i", 0.0674, 0.1275, 0.5109], ["F", "2i", 0.0895, 0.654, 0.6744], ["F", "2i", 0.0946, 0.3886, 0.5781], ["F", "2i", 0.1066, 0.1494, 0.2291], ["F", "2i", 0.1036, 0.8394, 0.1871], ["F", "2i", 0.1306, 0.2233, 0.9204], ["F", "2i", 0.1291, 0.9287, 0.9263], ["F", "2i", 0.2213, 0.3493, 0.3395], ["F", "2i", 0.2154, 0.1389, 0.7056], ["F", "2i", 0.2541, 0.3927, 0.0827], ["F", "2i", 0.262, 0.6787, 0.4023], ["F", "2i", 0.3068, 0.7059, 0.0277], ["F", "2i", 0.3375, 0.0457, 0.0348], ["F", "2i", 0.3617, 0.0925, 0.4596], ["F", "2i", 0.405, 0.3306, 0.5222], ["F", "2i", 0.4259, 0.9627, 0.806], ["F", "2i", 0.4099, 0.7003, 0.7382], ["F", "2i", 0.4452, 0.2393, 0.8161]], "relaxed_in": "r²SCAN+U+rVV10 (U = 1 eV on Cr)", "starting_structure": "a calculated one from the Materials Project"}, "ground_state": {"method": "r²SCAN+U+rVV10", "program": "dft", "energy_above_hull_meV_per_atom": 3, "magnetic_order": "ferrimagnetic", "kind_of_order_is_decided_in_this_method": false}, "notes_on_the_results": {"notes": ["By Löwdin's projections, Cr1's d orbitals hold 3.94 electrons, and dxy + dx²−y² − (dxz + dyz)/2 − dz² is +0.25, with z along the axis of Vzz; Cr2's d orbitals hold 3.93 electrons, and dxy + dx²−y² − (dxz + dyz)/2 − dz² is −0.48, with z along the axis of Vzz; Cr3's d orbitals hold 3.95 electrons, and dxy + dx²−y² − (dxz + dyz)/2 − dz² is +0.23, with z along the axis of Vzz. These counts move charge from anions to cations, so they compare only between sites with like neighbours, and to about 0.03 electron. A positive imbalance makes Vzz more positive, but uneven p orbitals, which aren't counted, often outweigh it.", "Where the asymmetry is near 1, Vzz's sign and axis say little.", "The remaining notes are on the crystal's structure and ground state.", "The magnetic order is undecided, since the lowest states are too close to rank with confidence.", "The electrons with a U may settle in several states, and this is the lowest that a search found in this cell."]}, "run_times": {"this_property": ["r²SCAN+U+rVV10 single point with electric field gradients (52 atoms, 48 k-points, spin-polarised): 5.8 min on 16 vCPUs (Intel Xeon).", "r²SCAN+U+rVV10 single point (52 atoms, 48 k-points, spin-polarised): 4.4 min on 16 vCPUs (Intel Xeon).", "Together these used 2.7 vCPU-hours."]}}